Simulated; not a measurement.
{"formula": "TlCrVCl6", "space_group": "P-31c", "property": "effective masses", "method": {"name": "r²SCAN+U+rVV10 without spin–orbit coupling or phonons, as the bare bands' conductivity masses, averaged over each edge's carriers at 300 K", "program": "The DFT code and BoltzTraP2 26.3.1"}, "notes": ["A carrier's mass is the harmonic mean over directions.", "The distance to the next band is the least at one k-point, among the states within 0.1 eV of the edge.", "A density-of-states mass is that of one band with both spins which would hold as many carriers.", "The moments are held in their order, which a real crystal may have lost at 300 K. Another order, even of nearly the same energy, can halve or double a heavy mass.", "These masses can depend strongly on the U, and with the same U two codes differed by a quarter in one of our tests. Real carriers in such a crystal may hop as small polarons, which are left out.", "Coordinates of k are in the reciprocal axes of the conventional cell.", "The remaining notes are on the crystal's structure and ground state.", "In our tests on five chlorides and bromides, the gap in r²SCAN with a U was up to 1.5 eV too narrow.", "r²SCAN+U+rVV10 can choose the wrong magnetic order, or give one to a crystal that really has none."], "caution": "Some of these results are doubtful; see the notes after them.", "structure": {"cell": {"a": 6.264, "c": 14.088}, "sites": [["Tl", "2b", 0, 0, 0], ["Cr", "2c", "1/3", "2/3", 0.25], ["V", "2d", "2/3", "1/3", 0.25], ["Cl", "12i", 0.0133, 0.3701, 0.1533]], "relaxed_in": "r²SCAN+U+rVV10 (U = 1 eV on Cr and 1 eV on V)", "starting_structure": "a calculated one from the Alexandria database"}, "values": {"electron_mass_mₑ": 4.7, "electron_masses_by_direction_mₑ": {"in the ab plane": 5.6, "along c": 3.5}, "electron_density_of_states_mass_mₑ": 6.4, "effective_density_of_conduction_states_at_300_K_per_cm3": 4e+20, "conduction_bottom_at": "near k = (0.21, 0.21, 0.24)", "distance_to_the_next_conduction_band_of_its_spin_eV": 0.0, "distance_to_the_conduction_bottom_of_the_other_spin_eV": 1.34, "hole_mass_mₑ": 6.9, "hole_masses_by_direction_mₑ": {"in the ab plane": 13, "along c": 3.5}, "hole_density_of_states_mass_mₑ": 5.5, "effective_density_of_valence_states_at_300_K_per_cm3": 3.2e+20, "valence_top_at": "near k = (0.67, −0.33, 0.22)", "distance_to_the_next_valence_band_of_its_spin_eV": 0.0, "distance_to_the_valence_top_of_the_other_spin_eV": 1.54}, "ground_state": {"method": "r²SCAN+U+rVV10", "program": "dft", "energy_above_hull_meV_per_atom": 35, "magnetic_order": "ferromagnetic", "kind_of_order_is_decided_in_this_method": false}, "notes_on_the_results": {"notes": ["The gap of these bands, 0.90 eV, is well under HSE06's, 1.79, but HSE06 can overstate the gaps of such compounds, so either may be the nearer.", "The remaining notes are on the crystal's structure and ground state.", "The magnetic order is undecided, since the lowest states are too close to rank with confidence.", "The gap depends on the order: in r²SCAN+U+rVV10 and on the same k-points, another state, with opposed spins and no net moment, has a gap that is 0.12 eV wider."], "on_the_method": {"known_error": "We have no test on magnets or on bands as narrow as its electrons' and holes', whose masses depend strongly on the functional and the U, and whose real carriers often hop as small polarons."}}, "run_times": {"this_property": ["r²SCAN+U+rVV10 single point with band energies, 6 runs (18 atoms, 108 k-points, spin-polarised): from 7 s (bands at 1 k-point) to 3.4 min (bands at 320 k-points) on 16 vCPUs, summing to 6.7 min.", "BoltzTraP2, band interpolation and Boltzmann transport (18 atoms, 10 bands, 285 irreducible k-points): 6 s on 4 vCPUs (AMD EPYC).", "Together these used 1.8 vCPU-hours."]}}